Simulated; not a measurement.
{"formula": "Co5RhS8", "space_group": "F-43m", "property": "band gap and magnetic moments under pressure", "method": {"name": "r²SCAN, from cells of slightly less and more volume with the shape and atoms relaxed, at 0 K", "program": "dft", "known_error": "In our tests of r²SCAN on nine mostly stiff crystals without moments, the gap's dE/d ln V was on average 1.0 eV from the measured one and its dE/dP 7 meV per GPa, though a soft crystal's error per GPa can be many times that, and those tests say nothing of a magnet's slopes."}, "notes": ["The remaining notes are on the crystal's structure and ground state.", "r²SCAN's large moments can open a gap in a chalcogenide or pnictide of Fe, Co or Ni that is really a metal, as FeSe is, though a real gap may also be over twice as wide.", "r²SCAN can choose the wrong magnetic order, or give one to a crystal that really has none."], "values": {"gap_slope_with_pressure_meV_per_GPa": null, "gap_slope_with_log_volume_eV": null, "least_direct_gap_slope_with_log_volume_eV": null, "log_moment_slope_with_log_volume": 2.19, "hydrostatic_bulk_modulus_GPa": 115}, "structure": {"cell": {"a": 9.457}, "sites": [["Co", "4a", 0, 0, 0], ["Co", "16e", 0.625, 0.625, 0.625], ["Rh", "4c", 0.25, 0.25, 0.25], ["S", "16e", 0.3887, 0.3887, 0.3887], ["S", "16e", 0.864, 0.864, 0.864]], "relaxed_in": "r²SCAN", "starting_structure": "a calculated one from the Alexandria database"}, "ground_state": {"method": "r²SCAN", "program": "dft", "energy_above_hull_meV_per_atom": 57, "band_gap_eV": 0.06, "magnetic_order": "ferrimagnetic"}, "notes_on_the_results": {"notes": ["With 1% less and more volume (steps of 0.01 in ln V), and the shape and atoms relaxed, in the same magnetic order, the pressure changes by +1.17 and −1.13 GPa, which is a bulk modulus of 115 GPa.", "The r²SCAN gap falls under 0.05 eV, which counts as none, when squeezed, so no slope is given. From the squeezed cell to the stretched one, the conduction bands begin 0.042, 0.064 and 0.083 eV above the top of the valence bands.", "The integral of the spin density's size, which is 0.31 μB per atom, changes by −2.29% when squeezed and by +2.09% when stretched, so d ln m/d ln V is 2.19. The net moment changes by +0.012 and −0.007 μB per formula unit."]}, "run_times": {"this_property": ["r²SCAN relaxation in a fixed cell, 3 runs (14 atoms, 432 k-points, spin-polarised, 3 steps): 20 to 24 s each on 16 vCPUs (AMD EPYC), summing to 65 s.", "r²SCAN single point with band energies, 3 runs (14 atoms, 432 k-points, bands at 46 k-points, spin-polarised): 17 to 21 s each on 16 vCPUs (AMD EPYC), summing to 57 s.", "Together these used 33 vCPU-minutes."]}}